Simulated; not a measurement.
{"formula": "GaZr2(PO4)3", "space_group": "R-3c", "property": "orbital make-up of the electronic states", "method": {"name": "r²SCAN, with Löwdin's projections of the states", "program": "our DFT code", "known_error": "In our tests on 61 crystals, our DFT code and VASP agreed within 0.05 eV on a centre and 1 point on a share nine times in ten, but another choice of orbitals often changes a share by 10 to 60% of itself, and typically moves a centre by 0.1 eV, or by 0.3 for an early metal's d and 0.7 for a metal's p."}, "notes": ["Our DFT code projects the states on free atoms' orbitals, made orthogonal by Löwdin's method, and our own script averages over energy, so counts and shares are approximate.", "A shell's centre is the mean energy of the middle 80% of its filled states, over all its element's atoms, and its marks are the means around their 10% and 90% points. Its count includes its share of the bonds, so a formally empty shell has one too.", "What a shell has below the lowest energy that is counted, as in the 2s bands of N, O and F, is left out, so its count can be short.", "Energies are from the valence-band top, and states are counted down to −12 eV, or −17 for Ga 4s. A shell may have gaps between its marks, so its centre is a mean and needn't be a level. Weight in a distant band can pull a mark far out, and the centre too.", "The shares of the highest filled and the lowest empty state are means over any states that are degenerate with them. Those within 0.3 eV can differ, since a flatter band nearby can outweigh that state.", "The rest of the states lies in shells that aren't named, such as most elements' outer s, or in no orbital, as between the atoms. Most metals' empty p shells aren't projected on, so their neighbours' counts and shares take in part of that weight.", "The remaining notes are on the crystal's structure and ground state.", "The gap in r²SCAN is typically 20 to 30% too narrow, by our tests."], "values": {"filled_shells": {"Ga 4s": {"electrons_per_atom": 2.0, "centre_eV": -1.45, "lower_mark_eV": -4.3, "upper_mark_eV": -0.1}, "Ga 4p": {"electrons_per_atom": 0.4, "centre_eV": -3.11, "lower_mark_eV": -6.2, "upper_mark_eV": -1.1}, "Zr 4d": {"electrons_per_atom": 1.7, "centre_eV": -4.2, "lower_mark_eV": -7.5, "upper_mark_eV": -1.4}, "P 3p": {"electrons_per_atom": 1.0, "centre_eV": -5.3, "lower_mark_eV": -6.3, "upper_mark_eV": -2.7}, "O 2p": {"electrons_per_atom": 5.0, "centre_eV": -2.96, "lower_mark_eV": -6.4, "upper_mark_eV": -0.7}}, "shares_within_0.3_eV_of_the_valence_band_top_percent": {"O 2p": 51, "Ga 4s": 44, "Zr 4d": 2, "the rest": 3}, "shares_within_0.3_eV_of_the_conduction_band_bottom_percent": {"Zr 4d": 70, "Ga 4p": 13, "O 2p": 8, "P 3p": 4, "the rest": 5}, "shares_of_the_highest_filled_state_percent": {"O 2p": 68, "Ga 4s": 31, "the rest": 1}, "shares_of_the_lowest_empty_state_percent": {"Zr 4d": 68, "Ga 4p": 17, "O 2p": 5, "P 3p": 5, "the rest": 6}}, "structure": {"cell": {"a": 8.8, "c": 23.79}, "sites": [["Ga", "6b", 0, 0, 0], ["Zr", "12c", 0, 0, 0.1486], ["P", "18e", 0.2879, 0, 0.25], ["O", "36f", 0.0255, 0.1977, 0.906], ["O", "36f", 0.0357, 0.2077, 0.1981]], "relaxed_in": "r²SCAN", "starting_structure": "a calculated one from the Materials Project"}, "ground_state": {"method": "r²SCAN", "program": "our DFT code", "energy_above_hull_meV_per_atom": 44, "magnetic_order": "none"}, "run_times": {"this_property": ["Our DFT code, r²SCAN single point with density of states (36 atoms, 4×4×4 k-mesh, 8×8×8 k-mesh for the density of states): 38 s on 16 vCPUs (AMD EPYC)."]}}